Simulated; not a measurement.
{"subject": "2H-MoS₂ with Cr on 4.17% of the Mo sites (7.7×10²⁰ cm⁻³)", "series": ["Dopants on 4.17% of the Mo sites of 2H-MoS₂ (7.7×10²⁰ cm⁻³)", "Cr on Mo in 2H-MoS₂"], "host": {"name": "2H-MoS₂", "space_group": "P6_3/mmc", "conventional_vectors_ang": {"a": [3.173, 0.0, 0.0], "b": [-1.587, 2.748, 0.0], "c": [0.0, 0.0, 12.436]}, "about": "Its lattice was relaxed beforehand in our DFT code, with r²SCAN+rVV10. It's the bulk layered crystal, and not a monolayer. Where the cell has several layers, only one holds a dopant.", "conduction_edge_at": "0.53 of the way from Γ to K", "valence_edge_at": "Γ"}, "cell": {"about": "One neutral dopant in a periodic cell with the undoped lattice, so the dopants form an ordered array, all of them substitutional, with no pairs, clusters or compensating defects. It doesn't show whether so much can be dissolved, or how much of it would be active in a real sample. In particular, one neutral dopant can't form a negative DX centre by taking another's electron.", "formula": "Mo23S48Cr", "nearest_dopants_apart_ang": 11.0, "vectors_ang": [[0.0, 10.992, 0.0], [-9.52, 5.496, 0.0], [0.0, 0.0, 12.436]]}, "structure": {"method": "r²SCAN+rVV10 in VASP 6.6.1 (our patched build), on a k-mesh of 3×3×3, through Γ, with our own optimiser. PBEsol first relaxed 6 starts with no symmetry in a cell of 72 atoms: the dopant on its site, with its neighbours moved out or in, with a bond broken in either of two ways, and shaken. r²SCAN+rVV10 then relaxed the lowest few there, each with the symmetry that it nearly had, and the best once more with no symmetry and a bond stretched. A form with less symmetry is taken only if it's lower by about 0.03 eV. In r²SCAN+rVV10, a dopant whose valence differs from the replaced atom's began with a moment, and unless one is given lost it, or was lower without it. A hybrid's own relaxation, which wasn't run, might trap a carrier that this leaves free. Cr was also relaxed from a moment, since it can have one that the host's opposite moments cancel. The majority spin is then the dopant's.", "site": "Mo site, beside 6 S", "point_group": "-6m2", "keeps_the_site's_symmetry": true, "dopant's_move_ang": 0.0, "bonds_ang": ["S 2.322", "S 2.322", "S 2.322", "S 2.322", "S 2.322", "S 2.322"], "moment_bohr_magnetons": "0.1 or less in the whole cell", "the_replaced_atom's_bonds_ang": ["S 2.405", "S 2.405", "S 2.405", "S 2.405", "S 2.405", "S 2.405"], "atoms_near_the_dopant_ang": ["Cr 0.000 0.000 0.000", "S 0.000 1.762 1.511", "S 0.000 1.762 -1.511", "S -1.526 -0.881 1.511", "S -1.526 -0.881 -1.511", "S 1.526 -0.881 1.511", "S 1.526 -0.881 -1.511", "Mo -1.586 2.739 0.000", "Mo 3.165 0.004 0.000", "Mo 1.586 2.739 0.000", "Mo -1.579 -2.743 0.000", "Mo -3.165 0.004 0.000", "Mo 1.579 -2.743 0.000", "S 3.172 1.831 1.560", "S 3.172 1.831 -1.560", "S 0.000 -3.663 1.560", "S 0.000 -3.663 -1.560", "S -3.172 1.831 1.560", "S -3.172 1.831 -1.560"]}, "lattice_strain": {"method": "r²SCAN+rVV10 in VASP 6.6.1 (our patched build): the doped cell's stress, less the undoped cell's and corrected for the plane waves' cutoff and the forces left on its atoms, over the host's stiffness. This is the strain that would free the cell, to first order, averaged over the dopant's orientations. It includes the free carriers' own effect. The bands below are at the undoped lattice, and the gap's further change is the undoped host's under this strain, in r²SCAN+rVV10.", "known_error": "Against measured lattices, for 17 dopants in Si, Ge, diamond, GaAs, GaSb and two oxides, the median error in the strain over the dopants' density was 0.25 Å³, or 9%, with every sign right, which passed our check. In those oxides, Nb's in SrTiO₃ was 1% too large, and Sn's in In₂O₃ 37% too small. It has no layered host.", "mean_linear_strain_percent": -0.12, "by_axis_percent": {"across c": -0.136, "along c": -0.089}, "linear_strain_over_the_dopants'_density_ang3": -1.56, "gap's_further_change_eV": -0.002}, "bands": {"method": "Each method is a self-consistent run in VASP 6.6.1 (our patched build) on the structure above, with a Gaussian smearing of 0.08 eV and no spin–orbit coupling. Our own script unfolds its orbitals by projecting them on the host's Bloch states. A doped cell's band edge is where most of the weight of the host's edge state has gone, so the dopant's own states may lie in the gap beyond it. Where the dopant splits degenerate states, an edge or valley is the mean of those that fold onto one k-point of the cell. Changes are from the same cell with no dopant, and an edge's own shift is against the mean potential at the cores of the host's atoms beyond the dopant's neighbours. A share on an atom is that of the weight within all the atoms' spheres. Carriers count as free where over half of their orbital (or 35%, if that gives a whole number of them) lies on the host's few states nearest the edge, or nearly all on its nearest dozen, and the edge itself holds some. Two filled orbitals that share one such state evenly count as one. The plane waves reach 430 eV, with the PAW files Cr_sv_GW, Mo_sv and S_GW. The structure and its strain were calculated with Cr_pv. Levels are from the doped cell's valence edge, and their ranges are over the k-points that were run. The dopant's own are the states with over a quarter of their weight on it, within the energies that were looked at. For these levels, an edge that isn't well defined is taken as the undoped cell's, aligned by the potential at the cores, or, in a cell with no free carriers or partly filled band, as its lowest empty level, if that is higher.", "known_error": "It missed our check on the differences between one host's dopants. In our tests on F in ZnO and Al in Si, a cutoff of 620 eV with finer grids moved the meta-GGAs' change of gap, Fermi level and mass by at most 1%. For Al in 54 atoms of Si, a finer k-mesh moved HSE06's by 3%, 1% and under 1%. The array's shape matters. For 147 dopants in two shapes of cell, scaled to one concentration, r²SCAN's change of gap differed by a median of 0.012 eV (28% of it), and for one in ten by over 0.04 eV, or more than its own size.", "r²SCAN, a meta-GGA": {"k_mesh": "5×5×5, through Γ", "spin": "It was started with a moment, and the array's moments are all parallel. An edge's level is the two spins' mean.", "outcome": "It gives no free carriers.", "moment_bohr_magnetons": {"cell": 0.0, "in_the_dopant's_sphere": 0.75, "in_its_neighbours'": -0.16}, "undoped_gap_eV": 1.03, "conduction_edge": {"note": "It isn't well defined, since the dopant spreads its weight over levels that lie well apart."}, "valence_edge": {"shift_eV": -0.018, "weight_kept_percent": 91, "on_the_dopant_percent": 6.4, "split_in_the_majority_spin_between": [{"shift_eV": -0.054, "weight_percent": 91}, {"shift_eV": 0.578, "weight_percent": 8}], "minority_spin_over_majority_eV": 0.073}, "gap_between_the_cell's_filled_and_empty_bands_at_the_k_points_run_eV": 0.559, "next_valleys": [{"band": "conduction", "at": "K", "from_the_edge_when_undoped_eV": 0.065, "change_eV": null}], "impurity_bands_in_the_gap": [{"spin": "majority", "mean_eV": 0.88, "range_eV": [0.6, 1.01], "filled_percent": 0, "on_the_dopant_percent": 37, "on_its_neighbours_percent": 12, "can_hold_electrons": 3}], "dopant's_own_levels": [{"shell": "d", "lies": "in the gap", "spin": "majority", "mean_eV": 0.9, "range_eV": [0.6, 1.01], "filled_percent": 0, "on_the_dopant_percent": 38}, {"shell": "d", "lies": "in the conduction band", "spin": "minority", "mean_eV": 1.35, "range_eV": [1.03, 1.49], "filled_percent": 0, "on_the_dopant_percent": 38}], "energies_looked_at_eV": [-1.1, 2.0]}, "TASK, a meta-GGA made for band gaps": {"k_mesh": "5×5×5, through Γ", "spin": "It was started with a moment, and the array's moments are all parallel. An edge's level is the two spins' mean.", "outcome": "It gives no free carriers.", "moment_bohr_magnetons": {"cell": 0.0, "in_the_dopant's_sphere": 1.43, "in_its_neighbours'": -0.39}, "undoped_gap_eV": 1.226, "gap_change_eV": 0.081, "conduction_edge": {"shift_eV": 0.05, "weight_kept_percent": 77, "on_the_dopant_percent": 1.9, "split_in_the_majority_spin_between": [{"shift_eV": -0.424, "weight_percent": 12}, {"shift_eV": 0.036, "weight_percent": 65}, {"shift_eV": 0.181, "weight_percent": 19}], "minority_spin_over_majority_eV": -0.053}, "valence_edge": {"shift_eV": -0.031, "weight_kept_percent": 86, "on_the_dopant_percent": 5.7, "split_in_the_majority_spin_between": [{"shift_eV": -0.084, "weight_percent": 86}, {"shift_eV": 0.602, "weight_percent": 12}], "minority_spin_over_majority_eV": 0.106}, "gap_between_the_cell's_filled_and_empty_bands_at_the_k_points_run_eV": 0.581, "next_valleys": [{"band": "conduction", "at": "K", "from_the_edge_when_undoped_eV": -0.071, "change_eV": -0.101}], "impurity_bands_in_the_gap": [{"spin": "majority", "mean_eV": 0.85, "range_eV": [0.63, 0.93], "filled_percent": 0, "on_the_dopant_percent": 31, "on_its_neighbours_percent": 13, "can_hold_electrons": 3}], "dopant's_own_levels": [{"shell": "d", "lies": "in the gap", "spin": "majority", "mean_eV": 0.87, "range_eV": [0.79, 0.93], "filled_percent": 0, "on_the_dopant_percent": 32}, {"shell": "d", "lies": "in the conduction band", "spin": "majority", "mean_eV": 1.63, "range_eV": [1.46, 1.74], "filled_percent": 0, "on_the_dopant_percent": 42}], "energies_looked_at_eV": [-1.1, 2.1], "notes": ["The cell's own gap is narrower than that between these edges, since other states lie between them.", "In this method the undoped conduction band has another state 0.07 eV further into the gap than the edge that is followed, and so a narrower gap than is given."]}, "LAK, a meta-GGA made for gaps and bonding": {"k_mesh": "5×5×5, through Γ", "spin": "It was started with a moment, and the array's moments are all parallel. An edge's level is the two spins' mean.", "outcome": "It gives no free carriers.", "moment_bohr_magnetons": {"cell": 0.0, "in_the_dopant's_sphere": 1.25, "in_its_neighbours'": -0.27}, "undoped_gap_eV": 1.08, "conduction_edge": {"note": "It isn't well defined, since the dopant spreads its weight over levels that lie well apart.", "split_in_the_majority_spin_between": [{"shift_eV": -0.281, "weight_percent": 18}, {"shift_eV": 0.037, "weight_percent": 62}, {"shift_eV": 0.226, "weight_percent": 16}]}, "valence_edge": {"shift_eV": -0.042, "weight_kept_percent": 83, "on_the_dopant_percent": 5.5, "split_in_the_majority_spin_between": [{"shift_eV": -0.095, "weight_percent": 83}, {"shift_eV": 0.575, "weight_percent": 15}], "minority_spin_over_majority_eV": 0.107}, "gap_between_the_cell's_filled_and_empty_bands_at_the_k_points_run_eV": 0.564, "next_valleys": [{"band": "conduction", "at": "K", "from_the_edge_when_undoped_eV": 0.04, "change_eV": null}], "impurity_bands_in_the_gap": [{"spin": "majority", "mean_eV": 0.86, "range_eV": [0.62, 0.96], "filled_percent": 0, "on_the_dopant_percent": 31, "on_its_neighbours_percent": 12, "can_hold_electrons": 3}], "dopant's_own_levels": [{"shell": "d", "lies": "in the gap", "spin": "majority", "mean_eV": 0.91, "range_eV": [0.84, 0.96], "filled_percent": 0, "on_the_dopant_percent": 35}], "energies_looked_at_eV": [-1.1, 2.1]}, "no_result": {"HSE06": "It wasn't run in this cell."}, "agreement": "The methods agree on the number of free carriers."}, "run_times": ["PBEsol relaxation of a doped cell in VASP, 6 runs (72 atoms): 645 to 2,051 s each on 8 vCPUs (AMD EPYC).", "r²SCAN+rVV10 relaxation of a doped cell in VASP, 3 runs (72 atoms): 1,161 to 2,021 s each on 32 vCPUs (AMD EPYC, Intel Xeon).", "r²SCAN+rVV10 stress of the doped cell in VASP (72 atoms): 10,286 s on 32 vCPUs (AMD EPYC).", "r²SCAN+rVV10 stress of the undoped cell in VASP (72 atoms): 3,371 s on 32 vCPUs (AMD EPYC).", "r²SCAN bands of the doped cell in VASP (72 atoms): 3,800 s on 32 vCPUs (AMD EPYC).", "r²SCAN bands of the undoped cell in VASP (72 atoms): 1,466 s on 32 vCPUs (AMD EPYC).", "TASK bands of the doped cell in VASP (72 atoms): 3,447 s on 32 vCPUs (AMD EPYC).", "TASK bands of the undoped cell in VASP (72 atoms): 1,360 s on 32 vCPUs (AMD EPYC).", "LAK bands of the doped cell in VASP (72 atoms): 3,275 s on 32 vCPUs (AMD EPYC).", "LAK bands of the undoped cell in VASP (72 atoms): 1,058 s on 32 vCPUs (Intel Xeon)."]}